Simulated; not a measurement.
{"formula": "Rb2MoO2F4", "space_group": "Ama2", "property": "point defect", "of": {"defect": "interstitial F"}, "method": {"name": "HSE06 supercell at one k-point, with the atoms held where r²SCAN left them after a search in PBEsol, and corrected for its size", "program": "VASP 6.6.1, with our DFT code for the band gap and the permittivities, and pydefect 0.10.1 for the correction"}, "notes": ["Charges from +1 to −1 were calculated, in a supercell of 72 atoms whose images lie 10.4 Å apart. There, at one mean-value k-point, away from Γ, VASP relaxed nine defect structures with PBEsol, and then, with r²SCAN, the best at each charge that the defect held. A relaxation stops, often at its first step in the second functional, once it is predicted to gain under 4 meV more in the first or 8 meV in the second, and that gain is counted. One that runs out of steps may have up to 50 meV left. The size correction (after Kumagai and Oba) uses a static permittivity of 6.1 to 7.8 by axis.", "Each charge's spin was chosen at a k-point that splits degenerate levels, and in PBEsol unless another came close there, so a higher one may be the true one. Only its likeliest places were calculated, so a lower one may have been missed. Only the nearest neighbours are listed, so longer bonds may be left out.", "The remaining notes are on the crystal's structure and ground state.", "In a wide-gap oxide of Ti, V, Nb, Ta, Mo or W, the gap in r²SCAN is typically 0 to 15% below the measured edge of absorption, by our tests."], "caution": "Some of these results are doubtful; see the notes after them.", "values": {"host_band_gap_eV": 5.11, "stable_charges": [1, 0, -1], "transition_levels": [{"charges": "+1/0", "above_valence_band_eV": 1.06, "below_conduction_band_eV": 4.05}, {"charges": "0/-1", "above_valence_band_eV": 2.79, "below_conduction_band_eV": 2.32}]}, "structure": {"cell": {"a": 7.06, "b": 14.106, "c": 6.044}, "sites": [["Rb", "4b", 0.25, 0.0475, 0], ["Rb", "4b", 0.25, 0.2282, 0.4877], ["Mo", "4b", 0.25, 0.385, 0.0106], ["O", "8c", 0.0619, 0.3839, 0.1918], ["F", "4b", 0.25, 0.018, 0.458], ["F", "4b", 0.25, 0.2475, 0.974], ["F", "8c", 0.0694, 0.378, 0.7449]], "relaxed_in": "r²SCAN", "starting_structure": "a calculated one from the Materials Project"}, "ground_state": {"method": "r²SCAN", "program": "our DFT code", "energy_above_hull_meV_per_atom": 0, "magnetic_order": "none"}, "notes_on_the_results": {"notes": ["VASP then ran HSE06 on three of the defect's structures and on the perfect cell, with the atoms held. Those are the states that were stable in r²SCAN or might become so, and the hybrid hasn't tested any other charge. The valence-band top is the perfect cell's highest level, moved by r²SCAN's step from its k-point to the true top, and the gap of 5.1 eV is HSE06's by our DFT code.", "As the Fermi level rises through the gap, the defect's charge goes from +1 to 0, then −1. (+1/0) lies 1.06 eV above the valence-band top and 4.05 eV below the conduction-band bottom. (0/−1) lies 2.79 eV above the valence-band top and 2.32 eV below the conduction-band bottom.", "Counting from the valence-band top, the study from r²SCAN's energies, in the same gap, has (+1/0) at 0.92 eV; (0/−1) at 2.78 eV.", "At a charge of −1, it has 1 Mo at 2.06 Å, 1 F at 2.27 Å, 1 O at 2.36 Å and 3 Rb at 2.67 to 2.80 Å, and one F atom has moved 1.1 Å away from it. At a charge of 0, with one unpaired electron and 75% of the atoms' spin on one O, it has 1 Mo at 1.98 Å, 1 O at 2.14 Å, 1 F at 2.33 Å and 2 Rb at 2.69 to 2.79 Å, and one F atom has moved 1.0 Å away from it. At a charge of +1, it has 1 O at 1.44 Å.", "At a charge of +1, HSE06 leaves a force of 1.3 eV/Å, net of any in the perfect cell, on an atom, so that state might gain up to some tenths of an eV by relaxing.", "In the study in r²SCAN, the last hole at a charge of +1 is bound hardly more deeply, if at all, than one that traps itself in the perfect crystal, which gains 1.18 eV with its self-interaction avoided. So it may belong or pass to the host, and that charge may not be stable. In such a compound of Mo, HSE06's gap may be too wide as well as too narrow, and the levels' depths err with it.", "Another form of this crystal is 1 meV per atom lower, so this one may be unstable to a distortion that this supercell can't hold."], "on_the_method": {"known_error": "This sort of defect wasn't checked systematically, but donors' levels deeper than 0.1 eV were 0.3 eV from measured ones on average, and anion vacancies' 0.5 eV."}}, "run_times": {"this_property": ["Our DFT code, r²SCAN single point (18 atoms, 36 k-points): 19 s on 4 vCPUs (Intel Xeon).", "Our DFT code, HSE06 single point with band energies (18 atoms, 3×3×3 k-mesh, bands at 2 k-points): 37 s on 16 vCPUs (AMD EPYC).", "Our DFT code, r²SCAN single point with band energies (18 atoms, 72 k-points, bands at 4 k-points): 32 s on 4 vCPUs (Intel Xeon).", "Our DFT code, r²SCAN DFPT Γ-point phonons, permittivity and Born charges with their ground state (18 atoms, 36 k-points, further k-points of its own for the field's response): 31 s on 16 vCPUs (AMD EPYC).", "pydefect, finite-size charge corrections, 11 runs: 2 to 4 s each on 4 vCPUs, summing to 33 s.", "Its runs, timed or not, include those on the perfect crystal, and the semilocal search for the defect's structures."]}}